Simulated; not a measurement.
{"formula": "Ta2Co2Al", "space_group": "P4/mbm", "property": "magnetic moments under pressure", "method": {"name": "r²SCAN, from cells of slightly less and more volume with the shape and atoms relaxed, at 0 K", "program": "dft", "known_error": "In our tests of r²SCAN on three strongly magnetic metals, the net moment's fall with pressure was within 12% of the measured one in two of them, but three times too small in YFe₂, and in 29 crystals whose d ln m/d ln V was 1 or more, another meta-GGA found no magnetic order in half, and typically differed by a factor of two in the rest."}, "notes": ["The values leave out spin–orbit coupling.", "The remaining notes are on the crystal's structure and ground state.", "r²SCAN puts the magnetic metals Cr, Fe and Co too low in energy beside many of their compounds, so one that has been made can seem unstable, most of all where that element is among its competing phases.", "r²SCAN can give a metal moments that are too large, or that the real one lacks, and can choose the wrong order."], "structure": {"cell": {"a": 6.854, "c": 3.066}, "sites": [["Ta", "4g", 0.1693, 0.6693, 0], ["Co", "4h", 0.3703, 0.8703, 0.5], ["Al", "2b", 0, 0, 0.5]], "relaxed_in": "r²SCAN", "starting_structure": "a calculated one from the Alexandria database"}, "values": {"log_moment_slope_with_log_volume": 3.43, "hydrostatic_bulk_modulus_GPa": 199}, "ground_state": {"method": "r²SCAN", "program": "dft", "energy_above_hull_meV_per_atom": 164, "magnetic_order": "antiferromagnetic"}, "notes_on_the_results": {"notes": ["With 2% less and more volume (steps of 0.02 in ln V), and the shape and atoms relaxed, in the same magnetic order, the pressure changes by +4.14 and −3.81 GPa, which is a bulk modulus of 199 GPa. Each 1% of volume changes a by 0.35% and c by 0.30%.", "The integral of the spin density's size, which is 0.44 μB per atom, changes by −6.94% when squeezed and by +6.76% when stretched, so d ln m/d ln V is 3.43."]}, "run_times": {"this_property": ["r²SCAN relaxation in a fixed cell, 5 runs (10 atoms, 550 k-points, spin-polarised): from 14 s (3 steps) to 60 s (2 steps) on 16 vCPUs, summing to 3.0 min."]}}